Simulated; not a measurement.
{"material": "amorphous SiO₂/largely crystalline HfO₂ with an oxide layer of 50% Gd and 50% Sc, at 3.6×10¹⁴ cations/cm²", "family": "thinner and thicker dipole layers between amorphous silica and largely crystalline hafnia", "design": {"dopant": "Gd", "codopant": "Sc", "share": 50, "cations": 4}, "added_cations_1e14_per_cm2": {"Gd": 1.81, "Sc": 1.81}, "method": "Learned potentials made this structure. NEP89 quenched the two films, and PET-MAD relaxed them, and then, with every mass set to 25 u, melted the middle of the stack at 5000 K, held it at 3200 K for 4.5 ps, cooled it to 1400 K in 9 ps and then to 100 K, and relaxed it. r²SCAN in VASP at 420 eV (PAW, Γ point, dipole correction) then relaxed it for up to 12 steps, towards 0.12 eV/Å. Atoms tagged 0 stayed where the potentials put them, and those tagged 2 moved as one body. A threshold shift is the vacuum step of a blank, which is the same stack with a layer of HfO₂, less this stack's. The learned potential is poor for open 4f shells, so it melted Y in place of Gd, and only the DFT relaxation tells the two apart. There Gd is trivalent, with its 4f electrons held in the core, so their levels are left out of the gap. Our DFT code has no PAW file of Eu, Gd or Yb with 4f in the core, so VASP calculated these cells. The undoped ones are our DFT code's. The blank's layer has as many cations as this one. What HSE06 adds to the blank is taken from a blank with eight. No cell was tested for whether bonds still join the silica to the hafnia.", "check_against_measurements": "At this dose the method failed its check. With La, Al and Y, mean shifts from the blank were 0.165 V off, where predicting no shift gives 0.166, though the three came out in the measured order. From the stack with no layer, which wasn't the check's zero, they were 0.05 V off. The measured values were interpolated or scaled from other doses, and the other elements and quantities are unchecked at this one. Measured with Gd alone, in other stacks: about −0.35 V from a cap of unknown dose, though +0.11 V without the gate's silicon overlayer (Caraveo-Frescas et al., Applied Physics Letters, 2012). Measured with Sc alone, in other stacks: −0.05 V for a whole film of its oxide, with fixed charge taken out (Adachi et al., ECS Transactions 11(4), 157, 2007).", "limits": "There is no silicon channel, gate metal or fixed charge, and the layer was put at the interface by hand. The potentials have no explicit long-range electrostatics. PET-MAD's energies favour large dipoles more than r²SCAN's do, so it probably exaggerates differences between layers. The slab's free faces can set its gap. The melt's height is fixed by an assumed volume for each oxide, which the added thickness mostly repeats.", "note": "This is one small glass. Its step scatters from glass to glass by 0.6 to 1.2 V, depending on the layer, so only the mean of many is a prediction. A state's shares are of its weight inside VASP's PAW spheres, and another division would give other shares.", "zero_of_the_shifts": "The blank only adds HfO₂ to HfO₂, which should shift nothing, yet its vacuum step lies 0.21 ± 0.05 V from that of the stack with no layer, for an unknown cause. So the zero of these shifts is unsure by about that much, and those from the blank were mostly more negative than the measured ones. This layer's mean shift is negative from the blank and positive from the stack with no layer, so the calculation doesn't show which way it moves a threshold.", "threshold_shift_of_all_cells_V": {"mean": -0.132, "standard_error": 0.083, "cells": 128, "mean_from_the_stack_with_no_layer": 0.081}, "r2SCAN": {"vacuum_step_hafnia_less_silica_eV": -0.313, "slab_gap_eV": 3.733, "highest_filled_state_shares": {"O": 0.95, "Si": 0.0, "Hf": 0.05, "Gd": 0.0, "Sc": 0.0}, "lowest_empty_state_shares": {"O": 0.16, "Si": 0.01, "Hf": 0.8, "Gd": 0.01, "Sc": 0.03}, "threshold_shift_V": -1.562, "largest_force_left_eV_per_angstrom": 0.114, "dopants": {"Gd": {"effective_coordination_number": 5.58, "oxygen_bond_angstrom": 2.342, "share_of_its_oxygens_on_Si": 0.67, "share_of_its_oxygens_on_Hf": 0.58}, "Sc": {"effective_coordination_number": 5.03, "oxygen_bond_angstrom": 2.115, "share_of_its_oxygens_on_Si": 0.55, "share_of_its_oxygens_on_Hf": 0.82}}, "Si_O_Si_bridges": 39, "oxygens_on_one_Si": 18, "O_O_bonds": 0}, "structure_from_the_learned_potentials": {"cell_angstrom": [10.5, 10.5, 28.0], "elements": "O Si Si Si O O O Si O O O Si Si O Si O Si Si Si O Si O O Si O O O Si Si O O O O O Si O O Si O O Si O O O O Si O O Si O O O O Si O Si O O O Si Si O O Si O O O O O O O O Hf O O Hf O O O O Hf O O Hf Hf O Hf O O O Hf O Hf O O O O O Hf O Hf O O O Hf O O Hf O O Hf Hf O O Hf O O O O Hf Hf O O O O Hf O Hf O O Hf O O O Hf O O O Hf O Hf O O Hf O O O Gd Gd O O Sc O Sc", "tags": "1110001111100100011011100101100111000101100000110010101100000111001000012121221112122112221111122121211122121111212222112211112222121122222211211111111111", "positions_angstrom": [[2.296, 4.952, 14.817], [4.109, 3.916, 11.621], [6.374, 7.415, 9.251], [1.159, 3.825, 6.062], [6.919, 7.622, 6.077], [6.469, 1.469, 6.299], [9.829, 4.303, 10.002], [8.772, 3.612, 11.03], [9.876, 9.11, 12.581], [7.907, 10.196, 11.031], [6.72, 1.277, 14.902], [8.874, 3.632, 6.387], [10.361, 4.846, 8.562], [6.876, 6.511, 13.275], [3.841, 4.795, 5.866], [1.033, 4.197, 7.648], [7.846, 0.888, 6.976], [7.34, 0.877, 10.082], [4.732, 9.934, 9.97], [4.77, 3.497, 5.466], [0.539, 8.292, 13.396], [10.393, 0.868, 10.585], [1.738, 9.626, 10.455], [8.081, 8.376, 6.961], [1.217, 0.791, 8.298], [9.872, 3.249, 12.191], [1.856, 8.238, 7.479], [7.707, 0.43, 15.919], [0.633, 10.393, 9.528], [8.982, 2.022, 6.68], [10.392, 9.069, 8.931], [7.658, 4.501, 11.851], [5.442, 8.501, 9.959], [0.399, 6.744, 13.183], [2.26, 1.358, 7.196], [3.602, 4.779, 7.465], [3.718, 9.927, 8.689], [8.358, 9.849, 12.556], [2.317, 4.683, 5.273], [7.895, 2.341, 10.553], [8.722, 4.196, 16.251], [7.567, 8.204, 8.521], [1.594, 2.268, 6.047], [10.159, 4.002, 5.436], [4.715, 6.122, 5.544], [6.066, 3.047, 6.35], [5.075, 5.222, 11.95], [5.72, 0.717, 10.005], [0.318, 7.854, 7.955], [0.245, 6.421, 8.728], [7.151, 9.085, 13.251], [8.157, 9.908, 6.42], [2.051, 0.899, 12.44], [4.162, 3.597, 8.407], [8.838, 0.76, 13.229], [6.605, 5.794, 11.876], [7.372, 3.883, 5.825], [3.384, 2.216, 8.008], [7.768, 0.681, 8.562], [3.17, 9.232, 7.313], [5.41, 7.195, 6.554], [4.052, 3.848, 9.989], [6.908, 6.48, 10.447], [2.504, 9.987, 11.8], [5.585, 6.609, 8.069], [2.811, 0.039, 6.419], [4.055, 9.98, 11.455], [9.612, 7.793, 6.834], [8.996, 4.578, 7.71], [4.389, 8.449, 6.622], [5.712, 3.369, 7.921], [2.128, 8.852, 12.954], [4.178, 10.499, 22.298], [9.255, 0.854, 16.229], [5.65, 0.0, 20.913], [2.471, 10.422, 18.623], [2.885, 8.757, 22.67], [8.17, 6.999, 20.719], [1.15, 0.096, 17.048], [9.997, 3.464, 16.903], [4.971, 1.382, 16.17], [8.174, 3.5, 20.72], [0.752, 8.823, 14.929], [4.178, 3.5, 22.301], [6.762, 5.253, 21.205], [6.682, 0.507, 17.23], [2.983, 3.553, 18.494], [5.645, 7.001, 20.911], [0.079, 1.75, 22.721], [0.078, 8.751, 22.724], [0.041, 1.426, 12.518], [4.0, 5.474, 17.557], [3.731, 5.951, 15.535], [8.942, 4.365, 14.653], [1.906, 5.243, 19.026], [2.925, 0.001, 20.713], [5.326, 8.749, 22.726], [2.285, 2.894, 16.789], [9.43, 3.5, 22.301], [4.897, 3.002, 17.821], [1.512, 5.254, 21.199], [1.937, 1.807, 19.1], [2.818, 7.65, 16.474], [4.323, 7.534, 14.306], [1.515, 1.752, 21.198], [0.394, 7.003, 20.908], [8.245, 5.513, 17.06], [6.765, 1.75, 21.206], [7.988, 9.324, 15.646], [3.384, 0.602, 14.922], [7.991, 7.055, 18.461], [2.79, 7.072, 18.579], [5.65, 3.501, 20.914], [6.469, 7.481, 16.866], [1.514, 8.752, 21.197], [0.399, 0.002, 20.908], [0.077, 5.252, 22.724], [5.323, 5.251, 22.727], [9.564, 7.956, 17.751], [6.029, 4.676, 17.368], [9.428, 7.001, 22.301], [8.176, 10.494, 20.721], [6.675, 5.446, 19.06], [4.599, 2.964, 15.031], [0.872, 2.309, 14.292], [0.625, 1.978, 16.287], [2.923, 3.502, 20.717], [9.433, 10.498, 22.3], [8.136, 5.253, 22.675], [8.139, 1.752, 22.676], [3.155, 9.064, 15.019], [2.883, 5.256, 22.67], [4.122, 0.276, 17.656], [5.662, 5.328, 15.404], [6.764, 8.751, 21.204], [2.918, 7.01, 20.715], [0.398, 3.503, 20.909], [2.886, 1.753, 22.67], [4.175, 7.002, 22.299], [5.327, 1.75, 22.727], [5.674, 9.188, 17.716], [5.142, 9.424, 15.645], [8.136, 8.75, 22.677], [6.42, 7.928, 14.723], [7.003, 8.7, 19.09], [2.622, 3.891, 12.301], [1.574, 8.638, 19.036], [6.544, 3.51, 14.137], [0.531, 4.688, 13.644], [4.846, 2.723, 12.462], [4.173, 8.478, 18.767], [3.154, 2.387, 13.741], [7.282, 3.351, 16.366], [10.023, 9.32, 16.507]]}, "structure_after_r2SCAN": {"cell_angstrom": [10.5, 10.5, 28.0], "elements": "O Si Si Si O O O Si O O O Si Si O Si O Si Si Si O Si O O Si O O O Si Si O O O O O Si O O Si O O Si O O O O Si O O Si O O O O Si O Si O O O Si Si O O Si O O O O O O O O Hf O O Hf O O O O Hf O O Hf Hf O Hf O O O Hf O Hf O O O O O Hf O Hf O O O Hf O O Hf O O Hf Hf O O Hf O O O O Hf Hf O O O O Hf O Hf O O Hf O O O Hf O O O Hf O Hf O O Hf O O O Gd Gd O O Sc O Sc", "tags": "1110001111100100011011100101100111000101100000110010101100000111001000012121221112122112221111122121211122121111212222112211112222121122222211211111111111", "positions_angstrom": [[2.36, 4.86, 14.771], [4.111, 3.864, 11.613], [6.381, 7.402, 9.253], [1.159, 3.825, 6.062], [6.919, 7.622, 6.077], [6.469, 1.469, 6.299], [9.863, 4.274, 9.992], [8.82, 3.557, 11.017], [9.977, 9.298, 12.63], [7.903, 10.154, 11.008], [6.727, 1.132, 14.878], [8.874, 3.632, 6.387], [10.361, 4.846, 8.562], [6.95, 6.469, 13.235], [3.841, 4.795, 5.866], [1.033, 4.197, 7.648], [7.846, 0.888, 6.976], [7.344, 0.854, 10.079], [4.743, 9.925, 9.962], [4.77, 3.497, 5.466], [0.582, 8.296, 13.357], [10.382, 0.855, 10.581], [1.744, 9.614, 10.436], [8.081, 8.376, 6.961], [1.217, 0.791, 8.298], [9.929, 3.169, 12.15], [1.856, 8.238, 7.479], [7.74, 0.318, 15.898], [0.632, 10.393, 9.528], [8.982, 2.022, 6.68], [10.392, 9.069, 8.931], [7.711, 4.459, 11.814], [5.45, 8.49, 9.957], [0.351, 6.774, 13.039], [2.26, 1.358, 7.196], [3.602, 4.779, 7.465], [3.718, 9.927, 8.689], [8.354, 9.875, 12.549], [2.317, 4.683, 5.273], [7.909, 2.31, 10.547], [8.795, 4.09, 16.148], [7.567, 8.204, 8.521], [1.594, 2.268, 6.047], [10.159, 4.002, 5.436], [4.715, 6.122, 5.544], [6.066, 3.047, 6.35], [5.132, 5.127, 11.968], [5.724, 0.713, 9.989], [0.318, 7.854, 7.955], [0.245, 6.421, 8.728], [7.222, 9.021, 13.241], [8.157, 9.908, 6.42], [2.051, 0.875, 12.4], [4.162, 3.597, 8.407], [8.734, 0.837, 13.168], [6.645, 5.736, 11.857], [7.372, 3.883, 5.825], [3.384, 2.216, 8.008], [7.768, 0.681, 8.562], [3.17, 9.232, 7.313], [5.41, 7.195, 6.554], [4.045, 3.859, 9.979], [6.904, 6.437, 10.424], [2.521, 9.969, 11.778], [5.585, 6.609, 8.069], [2.811, 0.039, 6.419], [4.071, 9.97, 11.441], [9.612, 7.793, 6.834], [8.996, 4.578, 7.71], [4.389, 8.449, 6.622], [5.712, 3.369, 7.921], [2.167, 8.819, 12.921], [4.273, 10.296, 22.167], [9.293, 0.751, 16.16], [5.745, -0.203, 20.782], [2.512, 10.248, 18.528], [2.98, 8.553, 22.539], [8.266, 6.795, 20.587], [1.18, -0.041, 16.99], [10.073, 3.37, 16.813], [5.003, 1.254, 16.132], [8.269, 3.296, 20.588], [0.81, 8.697, 14.917], [4.273, 3.296, 22.169], [6.857, 5.049, 21.073], [6.719, 0.386, 17.207], [3.055, 3.373, 18.39], [5.74, 6.797, 20.779], [0.174, 1.546, 22.59], [0.174, 8.547, 22.592], [0.034, 1.345, 12.535], [4.091, 5.319, 17.442], [3.826, 5.846, 15.447], [9.02, 4.27, 14.554], [2.003, 5.052, 18.902], [3.02, -0.203, 20.581], [5.421, 8.545, 22.595], [2.371, 2.704, 16.677], [9.525, 3.296, 22.17], [4.964, 2.847, 17.713], [1.607, 5.05, 21.068], [2.002, 1.638, 18.981], [2.913, 7.518, 16.393], [4.383, 7.442, 14.225], [1.61, 1.548, 21.066], [0.489, 6.799, 20.777], [8.3, 5.413, 16.925], [6.86, 1.546, 21.075], [8.021, 9.203, 15.645], [3.428, 0.486, 14.863], [8.053, 6.878, 18.374], [2.891, 6.89, 18.48], [5.745, 3.297, 20.782], [6.5, 7.33, 16.769], [1.609, 8.549, 21.065], [0.494, -0.202, 20.776], [0.172, 5.048, 22.592], [5.418, 5.048, 22.595], [9.639, 7.77, 17.704], [6.096, 4.53, 17.248], [9.523, 6.797, 22.169], [8.271, 10.29, 20.589], [6.761, 5.253, 18.938], [4.661, 2.835, 14.987], [0.888, 2.192, 14.272], [0.661, 1.847, 16.249], [3.018, 3.299, 20.585], [9.528, 10.294, 22.168], [8.232, 5.049, 22.543], [8.234, 1.549, 22.544], [3.238, 8.949, 14.974], [2.978, 5.052, 22.538], [4.159, 0.085, 17.57], [5.727, 5.188, 15.29], [6.859, 8.547, 21.072], [3.014, 6.806, 20.583], [0.493, 3.299, 20.777], [2.982, 1.549, 22.538], [4.27, 6.798, 22.168], [5.422, 1.546, 22.595], [5.74, 9.039, 17.646], [5.204, 9.308, 15.588], [8.232, 8.546, 22.545], [6.476, 7.839, 14.688], [7.088, 8.524, 18.979], [2.621, 3.874, 12.278], [1.671, 8.448, 18.92], [6.606, 3.342, 14.029], [0.595, 4.686, 13.541], [4.818, 2.631, 12.411], [4.286, 8.259, 18.678], [3.148, 2.318, 13.768], [7.366, 3.229, 16.268], [10.064, 9.184, 16.503]]}, "run_times": ["melt and quench of 2 cells with the learned potential PET-MAD, 64 runs (154 atoms): 2,725 to 5,747 s each on 4 vCPUs (AMD EPYC, Intel Xeon).", "r²SCAN relaxation in VASP, 128 runs (154 atoms): 889 to 4,118 s each on 16 vCPUs (AMD EPYC, Intel Xeon).", "HSE06 single point in VASP, 4 runs (154 atoms): 1,072 to 1,148 s each on 16 vCPUs (AMD EPYC, Intel Xeon)."]}